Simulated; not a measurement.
{"formula": "CaPuO2Br", "space_group": "P2_1/m", "property": "Bader charges", "method": {"name": "r²SCAN+U (U = 1 eV on Pu), with Bader's analysis of the density", "program": "our DFT code", "known_error": "In our tests on over 100 crystals, our DFT code's and VASP's mean charges of an element differed by 0.01 e in the median, and by about 0.3 e at most, in perchlorates, where our DFT code's match a calculation with all the electrons."}, "notes": ["Sites are numbered by element in the order of the structure's list, and are given only where an element's atoms differ by 0.05 e or more.", "A Bader charge is not an oxidation state: in a salt it's usually smaller, and in an alloy it also counts how the atoms share the space.", "Our own script averages the atoms' charges, and gives any maximum of the density on a bond between two like atoms of a non-metal or metalloid to those atoms.", "The values leave out spin–orbit coupling.", "The remaining notes are on the crystal's structure and ground state.", "With spin–orbit coupling a gap in r²SCAN+U is usually too narrow, so it needn't be nearer the real one than the gap without.", "r²SCAN+U can choose the wrong magnetic order, or give one to a crystal that really has none."], "caution": "The crystal's structure or ground state is in some doubt; see the notes after the results.", "values": {"mean_charges_e": {"Ca": 1.57, "Pu": 2.0, "O": -1.38, "Br": -0.82}, "charges_of_unlike_sites_e": {"O1": -1.35, "O2": -1.41}, "mean_basin_volumes_Å3": {"Ca": 13.6, "Pu": 21.2, "O": 15.7, "Br": 41.6}}, "structure": {"cell": {"a": 6.693, "b": 4.216, "c": 7.87, "beta": 103.9}, "sites": [["Ca", "2e", 0.1403, 0.25, 0.4044], ["Pu", "2e", 0.1702, 0.25, 0.9069], ["O", "2e", 0.9684, 0.25, 0.1069], ["O", "2e", 0.9923, 0.25, 0.6359], ["Br", "2e", 0.5272, 0.25, 0.2589]], "relaxed_in": "r²SCAN+U (U = 1 eV on Pu)", "starting_structure": "a calculated one from the Open Quantum Materials Database"}, "ground_state": {"method": "r²SCAN+U", "program": "our DFT code", "energy_above_hull_meV_per_atom": 21, "magnetic_order": "antiferromagnetic"}, "notes_on_the_results": {"notes": ["The remaining notes are on the crystal's structure and ground state.", "The ground state's moments on plutonium are the spins alone, without the orbital moments that spin–orbit coupling brings. The real moments on plutonium, and their order, may be quite different, or they may vanish.", "An order of the f orbitals shifts atoms by up to 0.05 Å, which is averaged out in the structure that is given."]}, "run_times": {"this_property": ["Our DFT code, r²SCAN+U single point with Bader charges (20 atoms, 96 k-points, spin-polarised): 1.8 min on 16 vCPUs (Intel Xeon)."]}}